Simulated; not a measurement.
{"formula": "Au2NbVS4", "space_group": "P-6m2", "property": "Mössbauer parameters", "of": {"nucleus": "197Au"}, "method": {"name": "r²SCAN", "program": "dft", "known_error": "Those of linear gold(I) were 11 to 38% too small, and those of square-planar gold(III) up to 1.9 mm/s off, most of all where the measured one is near zero. These runs use the DFT code's usual PAW data, as the ground state did."}, "notes": ["The hyperfine field rests on the calculated magnetic order, leaves out its orbital and dipolar parts, which can be as large, and isn't given as a value. It has hardly been tested at this nucleus, and may be several times off.", "Spin–orbit coupling is left out, which can move the gradients at and beside Au. In our tests it moved some heavy elements' by next to nothing, and Bi's in Bi₂Se₃ by over half.", "The gradients are those of the magnetic state, whose order, uneven filling of the orbitals or slight distortion can give a site a gradient or an asymmetry that the structure's symmetry forbids.", "The remaining notes are on the crystal's structure and ground state.", "r²SCAN can give a metal moments that are too large, or that the real one lacks, and can choose the wrong order."], "caution": "The crystal's structure or ground state is in some doubt; see the notes after the results.", "values": {"sites": {"Au": {"isomer_shift_mm_per_s": null, "quadrupole_splitting_mm_per_s": -4.29, "Vzz_1e21_V_per_m2": -40.4, "asymmetry": 0.01, "Vzz_axis": "along c (towards a neighbouring S)", "contact_hyperfine_field_T": null}}}, "structure": {"cell": {"a": 3.319, "c": 15.202}, "sites": [["Au", "2g", 0, 0, 0.2549], ["Nb", "1c", "1/3", "2/3", 0], ["V", "1f", "2/3", "1/3", 0.5], ["S", "2g", 0, 0, 0.102], ["S", "2g", 0, 0, 0.4072]], "relaxed_in": "r²SCAN", "starting_structure": "a calculated one from the Open Quantum Materials Database"}, "ground_state": {"method": "r²SCAN", "program": "dft", "energy_above_hull_meV_per_atom": 3, "magnetic_order": "antiferromagnetic"}, "notes_on_the_results": {"notes": ["The parameters are for atoms at rest. Velocities are for the γ ray of 77.3 keV. The splitting has the sign of eQVzz, for the ground level's tabulated quadrupole moment Q of +547 mb (Stone, IAEA, INDC(NDS)-0833, 2021).", "At Au the isomer shift comes out as +1.59 mm/s.", "At Au the calculation gives a contact hyperfine field of size 0.7 T.", "By Löwdin's projections in the DFT code, Au's d orbitals hold 9.68 electrons, and dxy + dx²−y² − (dxz + dyz)/2 − dz² is +0.24, with z along the axis of Vzz. These counts move charge from anions to cations, so they compare only between sites with like neighbours, and to about 0.03 electron. A positive imbalance makes Vzz more positive, but uneven p orbitals, which aren't counted, often outweigh it.", "The isomer shift is against a source in Pt, from the density at the nucleus by a straight line that is fitted to the measured shifts of 12 sites. It misses those by nearly a fifth of their range, so the shift isn't given as a value.", "The remaining notes are on the crystal's structure and ground state.", "In its magnetic order, a distortion strains the crystal by up to 0.3% and shifts atoms by up to 0.03 Å, which is averaged out in the structure that is given.", "The ground state's bands, in r²SCAN, touch or overlap only slightly, and that functional can close a real gap.", "The ground state leaves out spin–orbit coupling, which would change its few states at the Fermi level."]}, "run_times": {"this_property": ["r²SCAN single point with electric field gradients (16 atoms, 624 k-points, spin-polarised): 99 s on 16 vCPUs (Intel Xeon).", "r²SCAN single point with electric field gradients on a coarser k-mesh as a check (16 atoms, 336 k-points, spin-polarised): 4.0 min on 4 vCPUs (Intel Xeon).", "r²SCAN single point, 2 runs (16 atoms, 140 k-points, spin-polarised): 64 to 89 s each on 16 vCPUs (AMD EPYC).", "Together these used 83 vCPU-minutes."]}}